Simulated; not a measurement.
{"formula": "Ni8Pt2Si", "space_group": "C2/m", "property": "band gap", "method": {"name": "HSE06, without phonons or spin–orbit coupling", "program": "dft", "known_error": "In our tests HSE06 closed several narrow gaps, of up to 0.3 eV, and an optical one of 0.75 eV. A zero can also be false where the real crystal has a lower symmetry."}, "notes": ["The remaining notes are on the crystal's structure and ground state.", "r²SCAN can give a metal moments that are too large, or that the real one lacks, and can choose the wrong order."], "structure": {"cell": {"a": 12.837, "b": 3.609, "c": 5.668, "beta": 106.2}, "sites": [["Ni", "4i", 0.0848, 0, 0.437], ["Ni", "4i", 0.1721, 0, 0.9094], ["Ni", "4i", 0.3697, 0, 0.8303], ["Ni", "4i", 0.4595, 0, 0.2707], ["Pt", "4i", 0.2786, 0, 0.3544], ["Si", "2a", 0, 0, 0]], "relaxed_in": "r²SCAN", "starting_structure": "a calculated one from the Alexandria database"}, "values": {"band_gap_eV": 0.0}, "ground_state": {"method": "r²SCAN", "program": "dft", "energy_above_hull_meV_per_atom": 45, "band_gap_eV": 0.0, "band_gap_with_spin_orbit_eV": 0.0, "magnetic_order": "ferromagnetic"}, "notes_on_the_results": {"notes": ["Neither spin has a gap at the Fermi level in HSE06.", "HSE06's result is from a start with a U on the d or f orbitals (but none in the result), which ends 3 meV per atom below the usual start, with no atom moved."]}, "run_times": {"this_property": ["HSE06 single point with band energies, 2 runs (11 atoms, 135 k-points, bands at 13 k-points, spin-polarised): 1.8 min each on 16 vCPUs (AMD EPYC).", "HSE06 single point (11 atoms, 135 k-points, spin-polarised): 2.4 min on 16 vCPUs (AMD EPYC).", "Together these used 96 vCPU-minutes."]}}